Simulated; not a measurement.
{"formula": "TaNiRhCu", "space_group": "I-4m2", "property": "plasma frequency and Fermi velocity", "method": {"name": "r²SCAN", "program": "The DFT code and BoltzTraP2 26.3.1", "known_error": "In our tests on 28 metals, its plasma frequencies missed the measured ones by 13% in the median and were mostly too high, most of all in the magnets Fe and FeSn, at 1.7 and 2.6 times the measured."}, "notes": ["BoltzTraP2 interpolated the bands from 330 irreducible k-points. The sums over the Fermi surface are at 300 K, without spin–orbit coupling. The plasma frequency is Drude's, unscreened. All electrons are taken to have one mean free path λ, which isn't calculated. Correlations that make electrons heavier are left out."], "values": {"plasma_frequency_eV": 4.77, "rms_fermi_velocity_1e5_m_per_s": 5.09, "resistivity_times_mean_free_path_1e-16_ohm_m2": 11.5, "lowest_plasma_frequency_eV": 4.12, "highest_plasma_frequency_eV": 5.85, "resistivity_times_mean_free_path_along_best_axis_1e-16_ohm_m2": 7.84, "resistivity_times_mean_free_path_along_worst_axis_1e-16_ohm_m2": 15.0}, "structure": {"cell": {"a": 3.812, "c": 7.296}, "sites": [["Ta", "2a", 0, 0, 0], ["Ni", "2c", 0, 0.5, 0.25], ["Rh", "2d", 0, 0.5, 0.75], ["Cu", "2b", 0, 0, 0.5]], "relaxed_in": "r²SCAN", "starting_structure": "a calculated one from the Alexandria database"}, "ground_state": {"method": "r²SCAN", "program": "dft", "energy_above_hull_meV_per_atom": 4, "magnetic_order": "none"}, "notes_on_the_results": {"notes": ["The plasma frequency is 4.12 eV in the ab plane and 5.85 along c, with a root mean square of 4.77. On their own k-mesh, these sums have 0.44 states per eV and atom at the Fermi level.", "The resistivity times λ is 15.0 × 10⁻¹⁶ Ω m² in the ab plane and 7.84 along c, with a harmonic mean of 11.5."]}, "run_times": {"this_property": ["r²SCAN single point with band energies, 3 runs (4 atoms, 800 k-points): from 14 s (bands at 163 k-points) to 20 s (bands at 320 k-points) on 4 vCPUs (AMD EPYC), summing to 52 s.", "BoltzTraP2, band interpolation and Boltzmann transport, 2 runs (4 atoms, 3 bands): 7 s (163 irreducible k-points) and 8 s (330 irreducible k-points) on 4 vCPUs (Intel Xeon).", "Together these used 4.5 vCPU-minutes."]}}